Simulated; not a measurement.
{"formula": "C10H13BiCl2O2", "space_group": "P-1", "property": "refractive index and optical absorption", "method": {"name": "r²SCAN+rVV10 by independent particles, moved to HSE06's gap, without excitons, local fields, phonons or spin–orbit coupling", "program": "dft", "known_error": "In our tests on three crystals of molecules or rare-gas atoms the refractive index was 6 to 9% too high, partly because their relaxed cells are denser than the measured ones."}, "notes": ["Local fields, which are strong in a molecule or a molecular ion, would lower the index most along its bonds, and can halve the birefringence, though they hardly changed a carbonate's. If p, d or f levels of Bi form a band edge, spin–orbit coupling mixes them, which can brighten a weak or forbidden transition, though not one that parity forbids, and can shrink the spread between polarisations.", "The onsets rest on HSE06's gap, which is too narrow in such crystals, and leave out excitons, which lower a real edge and so take back much of that error, or reverse it. In our two tests, that gap lay 0.3 and 0.4 eV above the measured edge of absorption.", "Coordinates of k are in the reciprocal axes of the conventional cell.", "The remaining notes are on the crystal's structure and ground state.", "In a crystal of molecules, the gap in r²SCAN+rVV10 was typically 35 to 45% narrower than by G₀W₀ in our tests.", "With spin–orbit coupling a gap in r²SCAN+rVV10 is usually too narrow, so it needn't be nearer the real one than the gap without."], "caution": "Some of these results are doubtful; see the notes after them.", "structure": {"cell": {"a": 8.327, "b": 8.783, "c": 9.289, "alpha": 66.95, "beta": 78.52, "gamma": 76.65}, "sites": [["H", "2i", 0.001, 0.5071, 0.2108], ["H", "2i", 0.0271, 0.2864, 0.2541], ["H", "2i", 0.0904, 0.7505, 0.933], ["H", "2i", 0.1128, 0.7957, 0.0988], ["H", "2i", 0.1303, 0.5941, 0.3741], ["H", "2i", 0.1996, 0.3931, 0.1618], ["H", "2i", 0.2401, 0.0278, 0.0524], ["H", "2i", 0.2919, 0.7094, 0.9944], ["H", "2i", 0.3225, 0.4848, 0.3118], ["H", "2i", 0.317, 0.6616, 0.527], ["H", "2i", 0.3717, 0.2846, 0.988], ["H", "2i", 0.3909, 0.5739, 0.7956], ["H", "2i", 0.4177, 0.9526, 0.941], ["C", "2i", 0.0869, 0.3877, 0.2462], ["C", "2i", 0.1711, 0.7929, 0.9834], ["C", "2i", 0.214, 0.4729, 0.4023], ["C", "2i", 0.2658, 0.4191, 0.5628], ["C", "2i", 0.2647, 0.2541, 0.6671], ["C", "2i", 0.2937, 0.0304, 0.9341], ["C", "2i", 0.3015, 0.2058, 0.8206], ["C", "2i", 0.3139, 0.5336, 0.6089], ["C", "2i", 0.345, 0.3216, 0.8679], ["C", "2i", 0.3544, 0.4838, 0.7607], ["Bi", "2i", 0.2257, 0.059, 0.5837], ["O", "2i", 0.1283, 0.35, 0.3996], ["O", "2i", 0.191, 0.9589, 0.8791], ["Cl", "2i", 0.1029, 0.9244, 0.3357], ["Cl", "2i", 0.4692, 0.1486, 0.3109]], "relaxed_in": "r²SCAN+rVV10", "starting_structure": "a measured one from the Crystallography Open Database"}, "values": {"refractive_index_at_long_wavelengths": 1.82, "electronic_permittivity": 3.32, "refractive_index_at_589_nm": 1.87, "refractive_index_at_589_nm_by_polarisation": {"at 43° from a": 1.79, "at 53° from b": 1.9, "at 38° from c": 1.91}, "birefringence_at_long_wavelengths": 0.113, "birefringence_at_589_nm": 0.122, "abbe_number": 24, "onset_of_direct_absorption_at_1_per_μm_eV": 4.53, "onset_above_band_gap_eV": 0.16, "onset_of_direct_absorption_at_10_per_μm_eV": 4.77, "direct_absorption_at_589_nm_per_μm": 0, "efficiency_of_an_ideal_solar_cell_0.5_μm_thick_by_direct_absorption_percent": 0.0}, "ground_state": {"method": "r²SCAN+rVV10", "program": "dft", "energy_above_hull_meV_per_atom": 192, "magnetic_order": "none"}, "notes_on_the_results": {"notes": ["Every transition is moved up by 0.69 eV, which makes the least direct gap 4.38 eV, as in HSE06. That is also its band gap, to within 0.02 eV.", "The transition across r²SCAN+rVV10's least direct gap, at the zone-boundary point k = (0.5, 0.5, 0), is forbidden or nearly so: its Kane energy 2|p|²/m is under 0.01 eV. The first transition at that point whose mean Kane energy is 1 eV or more lies 0.63 eV higher.", "Some polarisation reaches 1 per μm at 4.43 eV, and at 4.69 eV all of them do, a spread of 0.26 eV. The first polarisation lies at 27° from c and the last along b, 73° apart.", "Up to 11 eV, the mean ε₂, smoothed by 0.1 eV, has peaks of 4.9 at 5.6 eV, 3.0 at 7.1 eV and 2.0 at 7.9 eV.", "Spin–orbit coupling, which is left out, narrows the least direct gap by 0.45 eV, and may move the onsets by as much."]}, "run_times": {"this_property": ["HSE06 single point with band energies (56 atoms, 12 k-points, bands at 7 k-points): 32 s on 32 vCPUs (Intel Xeon).", "r²SCAN+rVV10 single point with independent-particle optics (56 atoms, 36 k-points, 236 bands, k·p interpolation between the k-points): 42 s on 16 vCPUs (AMD EPYC).", "r²SCAN+rVV10 single point with independent-particle optics (56 atoms, 36 k-points, 1 k-point for the optics, 87 empty bands): 21 s on 16 vCPUs (AMD EPYC).", "Together these used 34 vCPU-minutes."]}}